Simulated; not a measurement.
{"formula": "Ba4Sb6O19", "space_group": "I23", "property": "point defect", "of": {"defect": "Sb vacancy"}, "method": {"name": "HSE06 supercell at one k-point, with the atoms held where r²SCAN left them after a search in PBEsol, and corrected for its size", "program": "VASP 6.6.1, with our DFT code for the band gap and the permittivities, and pydefect 0.10.1 for the correction", "known_error": "This sort of defect wasn't checked systematically, but donors' levels deeper than 0.1 eV were 0.3 eV from measured ones on average, and anion vacancies' 0.5 eV; it binds localised holes less deeply than our study in r²SCAN, by up to 2 eV in the widest gaps."}, "notes": ["Only the nearest neighbours are listed, so longer bonds may be left out.", "The remaining notes are on the crystal's structure and ground state.", "The gap in r²SCAN is typically 20 to 30% too narrow, by our tests."], "caution": "Some of these results are doubtful; see the notes after them.", "structure": {"cell": {"a": 9.558}, "sites": [["Ba", "8c", 0.1518, 0.1518, 0.1518], ["Sb", "12e", 0.1596, 0.5, 0], ["O", "2a", 0, 0, 0], ["O", "12d", 0.363, 0, 0], ["O", "24f", 0.0178, 0.2906, 0.6575]], "relaxed_in": "r²SCAN", "starting_structure": "a calculated one from the Alexandria database"}, "values": {"host_band_gap_eV": 2.78, "stable_charges": null, "transition_levels": [{"charges": "+1/-1", "above_valence_band_eV": null, "below_conduction_band_eV": null}, {"charges": "-1/-3", "above_valence_band_eV": 1.69, "below_conduction_band_eV": 1.09}, {"charges": "-3/-5", "above_valence_band_eV": 2.55, "below_conduction_band_eV": 0.23}]}, "ground_state": {"method": "r²SCAN", "program": "our DFT code", "energy_above_hull_meV_per_atom": 0, "magnetic_order": "none"}, "notes_on_the_results": {"notes": ["Charges from +1 to −5 were calculated, in a supercell of 58 atoms whose images lie 9.6 Å apart. There, at one mean-value k-point, away from Γ, VASP relaxed 53 defect structures with PBEsol, and then, with r²SCAN, the best at each charge that the defect held. A relaxation stops, often at its first step in the second functional, once it is predicted to gain under 4 meV more in the first or 8 meV in the second, and that gain is counted. One that runs out of steps may have up to 50 meV left. The size correction (after Kumagai and Oba) uses a static permittivity of 10.2.", "VASP then ran HSE06 on six of the defect's structures and on the perfect cell, with the atoms held. Those are the states that were stable in r²SCAN or might become so, and the hybrid hasn't tested any other charge. The valence-band top is the perfect cell's highest level, moved by r²SCAN's step from its k-point to the true top, and the gap of 2.8 eV is HSE06's by our DFT code. These values leave out spin–orbit coupling, which narrows the ground state's gap by 0.03 eV.", "As the Fermi level rises through the gap, the defect's charge seems to go from +1 to −1, then −3, then −5. (+1/−1) isn't settled: at a charge of 0, its hole might trap itself in so polar a crystal, and no distortion that would trap it was calculated. Whatever that state's energy, the charges +1 and −1 cross 0.31 eV above the valence-band top and 2.47 eV below the conduction-band bottom, so the acceptor level is at least that deep. The charge of +1 may not be stable at all, since the state at a charge of 0 may lie lower. (−1/−3) lies 1.69 eV above the valence-band top and 1.09 eV below the conduction-band bottom. It takes more than one electron at once (negative U), and there the charge −2 lies 1.31 eV higher. (−3/−5) lies 2.55 eV above the valence-band top and 0.23 eV below the conduction-band bottom. It takes more than one electron at once (negative U), and there the charge −4 lies 0.23 eV higher.", "Counting from the valence-band top, the study from r²SCAN's energies, in the same gap, has (+1/−1) unsettled at 0.49 eV; (−1/−3) at 1.68 eV; (−3/−4) unsettled at 2.34 eV; (−4/−5) at 2.63 eV. That study's energy at a charge of −4 isn't plain r²SCAN's, whose self-interaction tends to spread a carrier. The trapped hole's energy is taken from its orbital, as calculated in the same structure without that carrier. Not all of that study's levels are settled.", "At a charge of −5, its 6 nearest O (at first 1.97 to 2.01 Å away) move by 0.1 to 0.4 Å outwards. At a charge of −3, its 6 nearest O (at first 1.97 to 2.01 Å away) move by up to 0.5 Å outwards and 0.3 Å inwards, and two O have formed a bond of 1.44 Å. At a charge of −1, one O atom nearby moves 1.9 Å, into the empty site, and then has 2 O at 1.47 Å. At a charge of +1, one O atom nearby moves 2.0 Å, into the empty site, and then has 1 O at 1.31 Å, and 4 atoms have between them formed 2 O–O bonds of 1.31 to 1.42 Å.", "At a charge of −1, HSE06 leaves a force of 1.5 eV/Å, net of any in the perfect cell, on an atom, so that state might gain up to some tenths of an eV by relaxing. With self-interaction taken out, the study in r²SCAN traps a hole 2.63 eV from the valence-band top, at a charge of −4. Methods can differ by half an eV or more on such a carrier, even on one structure.", "At a charge of 0 at least one starting structure didn't settle, or rearranged the whole cell, and is left out. At a charge of −3 or above, the vacancy's holes can bond the anions around it in many ways. So further starting structures brought those anions together, or moved one towards the empty site. The most promising new structures, if any, were also relaxed in r²SCAN, and count where it finds them clearly lower. A still lower one isn't ruled out. That near the conduction-band bottom, and at so high a charge, (−3/−5) may not lie in the gap at all, given the error of the correction for the cell's size. At a charge of −5 the correction for the cell's size is 6.6 eV. It takes the charge as a point, and hasn't been tested here at so high a charge, so what rests on that state is less sure than usual.", "HSE06 often makes so wide a gap too narrow, by a few tenths of an eV or, in the widest, by over 2 eV, so levels may lie further from one edge or both than is given, and one just inside the true gap may be missed."]}, "run_times": {"this_property": ["Our DFT code, HSE06 single point (29 atoms, 3×3×3 k-mesh): 52 s on 16 vCPUs (AMD EPYC).", "Our DFT code, r²SCAN single point with band energies (29 atoms, 4×4×4 k-mesh, bands at 4 k-points): 28 s on 4 vCPUs (AMD EPYC).", "Our DFT code, r²SCAN DFPT Γ-point phonons, permittivity and Born charges with their ground state (29 atoms, 32 k-points, further k-points of its own for the field's response): 2.2 min on 16 vCPUs (AMD EPYC).", "pydefect, finite-size charge corrections, 72 runs: 2 to 4 s each on 4 vCPUs, summing to 2.9 min.", "Its runs, timed or not, include those on the perfect crystal, and the semilocal search for the defect's structures."]}}